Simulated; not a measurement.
{"formula": "Pd12CuAu6", "space_group": "R-3", "property": "Bader charges", "method": {"name": "r²SCAN, with Bader's analysis of the density", "program": "our DFT code", "known_error": "In our tests on over 100 crystals, our DFT code's and VASP's mean charges of an element differed by 0.01 e in the median, and by about 0.3 e at most, in perchlorates, where our DFT code's match a calculation with all the electrons."}, "notes": ["A Bader charge is not an oxidation state: in a salt it's usually smaller, and in an alloy it also counts how the atoms share the space.", "Our own script averages the atoms' charges, and gives any maximum of the density on a bond between two like atoms of a non-metal or metalloid to those atoms.", "Electrons between the atoms, as in an electride, count as an atom's unless the density has a maximum there.", "The values leave out spin–orbit coupling."], "caution": "The crystal's structure or ground state is in some doubt; see the notes after the results.", "structure": {"cell": {"a": 12.242, "c": 6.843}, "sites": [["Pd", "18f", 0.0173, 0.1371, 0.6717], ["Pd", "18f", 0.0754, 0.5626, 0.6644], ["Cu", "3a", 0, 0, 0], ["Au", "18f", 0.034, 0.2796, 0.3373]], "relaxed_in": "r²SCAN", "starting_structure": "a calculated one from the Alexandria database"}, "values": {"mean_charges_e": {"Pd": 0.03, "Cu": 0.3, "Au": -0.1}, "mean_basin_volumes_Å3": {"Pd": 15.2, "Cu": 11.6, "Au": 17.0}}, "ground_state": {"method": "r²SCAN", "program": "our DFT code", "energy_above_hull_meV_per_atom": 15, "magnetic_order": "ferromagnetic", "kind_of_order_is_decided_in_this_method": false}, "notes_on_the_results": {"notes": ["The remaining notes are on the crystal's structure and ground state.", "The magnetic order is undecided, since the lowest states are too close to rank with confidence. DFT often gives a metal weak moments that the real one lacks, so this one's may not be real."]}, "run_times": {"this_property": ["Our DFT code, r²SCAN single point with Bader charges (19 atoms, 320 k-points, spin-polarised): 2.0 min on 16 vCPUs (Intel Xeon)."]}}